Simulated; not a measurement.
{"subject": "Segregation of Zr to the coincidence interface of Ir(111) with β-Si3N4(0001)", "series": ["Guests at the coincidence interface of Ir(111) with β-Si3N4(0001), in which the guest changes", "Zr at the interfaces of Ir (fcc), in which the other material or the faces that meet changes"], "method": "Plane-wave PAW r²SCAN, at a cutoff of 570 eV, with no spin–orbit coupling, zero-point energy or entropy. The periodic cell has 293 sites and one guest for every 1.60 nm² of the interface, 13.6 Å from its images. Its size is fixed, and its second interface, whose atoms are held, is 10.9 Å away across the Ir. The learned potential PET-MAD proposed forms at the interface from 65 starts. r²SCAN relaxed 7 of those forms, mostly the likeliest to be lowest. The perfect crystal, in a cell of 108 sites, was searched likewise. The starts had the guest both on sites and in holes, and an atom that it replaces goes to the perfect crystal. A guest beside a vacancy wasn't tried, and a large one may lie lower there. Nor was it tried on the sites of the Si3N4 or inside that, where it may lie lower. Relaxations ran to 0.015 eV/Å, looser than the program's default, on 2 k-points with a Gaussian smearing of 0.25 eV. Each energy is a single point on 16 k-points, at a smearing of 0.15 eV, with a search for lower electronic states, extrapolated to no smearing. In those the program solves a few k-points and interpolates to the rest, which isn't its default, and the search's trials take a coarser mesh. The other cells' meshes are about as dense. The other methods are such single points on r²SCAN's lowest structures, scaled to their own volume of Ir: PBEsol (480 eV, lengths × 0.9959) and RPBE (480 eV, lengths × 1.011). Neighbours are an element's atoms up to 1.25 times as far as its nearest. A segregation energy is a form's energy less that of the guest's lowest form in the perfect crystal, so a negative one means that the interface binds it. Whether the guest would dissolve or precipitate isn't tested.", "known_errors": "In our tests on 6 cases at interfaces, twice the area moved the lowest segregation energy by 0.04 eV on average (8% of the mean size, and at most 0.11 eV), and the change in the work of separation by 0.07 eV on average (8% of the mean size, and at most 0.18 eV). Harder searches on other potentials found a form over 0.05 eV lower, in the bulk or at the interface, in none of 20 random cases, and on the faces in 4 of 20. None of those tests had a compound wire or SiO2. ", "lab_check": "Too few measurements could be compared to pass or fail our segregation energies at interfaces. Against the only one, a loosely measured enthalpy at Al's interface with Al₂O₃, r²SCAN bound the guest too weakly, by 57% of the measured size.", "clean_interface": {"method": "r²SCAN", "surface_cells_of_wire_and_partner": [25, 3], "angle_between_their_shortest_lattice_vectors_deg": 30.0, "wire_strain_percent": 0, "partner_principal_strains_percent": [3.2, 3.2], "wire_thickness_A": 10.9, "partner_thickness_A": 12.0, "wire_atoms_in_a_full_layer": 25, "wire_atoms_added_at_the_interface": 0, "wires_outer_layers": [{"atoms": 25, "spacing_from_the_partners_first_layer_A": 2.03}], "pairs_across_the_interface": {"Ir-N": {"shortest_A": 2.04, "within_2.54_A": {"pairs_per_nm2": 9.4, "mean_A": 2.15}}, "Ir-Si": {"shortest_A": 2.26, "within_3.02_A": {"pairs_per_nm2": 13.7, "mean_A": 2.55}}}, "work_of_separation_J_m2": 2.36, "work_of_parting_one_layer_within_the_wire_J_m2": 4.24, "found_by": "learned potentials' searches over translations and the number of the wire's atoms, with the lowest forms relaxed in r²SCAN. The orientation and termination were chosen, and the interface was kept sharp."}, "in_the_perfect_crystal": [{"form": "in place of Ir", "r²SCAN": {"site_without_the_guest": {"neighbours": "12 Ir at a mean 2.72 Å", "Voronoi_volume_A3": 14.2}, "guest_to_neighbours_A": {"Ir": [2.75, 2.75, 2.75, 2.75, 2.75, 2.75, 2.75, 2.75, 2.75, 2.75, 2.75, 2.75]}, "guest_Voronoi_volume_A3": 14.7, "largest_move_of_the_host_A": 0.04, "guest_Bader_charge_e": 1.81}}], "at_the_interface": [{"form": "interstitial, 1.2 Å from the plane, towards the Si3N4", "such_places_per_nm2": 0.62, "r²SCAN": {"nearest_site_of_the_clean_cell_A": 2.41, "guest_to_neighbours_A": {"N": [2.18, 2.29, 2.37, 2.62, 2.68], "Ir": [2.51], "Si": [2.98, 2.98, 3.01, 3.1, 3.13, 3.41]}, "guest_Voronoi_volume_A3": 14.5, "largest_move_of_the_host_A": 0.73, "guest_Bader_charge_e": 2.12, "segregation_energy_eV": -2.01}}, {"form": "in place of Ir, 0.9 Å from the plane", "such_places_per_nm2": 0.62, "r²SCAN": {"site_without_the_guest": {"neighbours": "1 N at a mean 2.37 Å and 9 Ir at a mean 2.74 Å", "Voronoi_volume_A3": 15.5}, "guest_off_that_site_A": 0.46, "guest_to_neighbours_A": {"N": [2.22], "Ir": [2.71, 2.74, 2.79, 2.8, 2.87, 2.95, 3.09, 3.11, 3.16]}, "guest_Voronoi_volume_A3": 16.5, "largest_move_of_the_host_A": 0.16, "guest_Bader_charge_e": 1.96, "segregation_energy_eV": -1.71}}, {"form": "in place of Ir, 0.3 Å from the plane", "such_places_per_nm2": 0.62, "r²SCAN": {"site_without_the_guest": {"neighbours": "9 Ir at a mean 2.69 Å and 4 N at a mean 3.49 Å", "Voronoi_volume_A3": 16.5}, "guest_off_that_site_A": 0.78, "guest_to_neighbours_A": {"N": [2.28, 2.62], "Ir": [2.69, 2.79, 2.8, 2.85, 2.89, 2.93, 3.21, 3.28, 3.34], "Si": [3.06, 3.33, 3.36, 3.6, 3.72]}, "guest_Voronoi_volume_A3": 16.7, "largest_move_of_the_host_A": 0.28, "guest_Bader_charge_e": 1.97, "segregation_energy_eV": -1.64}}, {"form": "in place of Ir, 0.9 Å from the plane", "such_places_per_nm2": 0.62, "r²SCAN": {"site_without_the_guest": {"neighbours": "1 N at a mean 2.13 Å and 9 Ir at a mean 2.76 Å", "Voronoi_volume_A3": 15.1}, "guest_off_that_site_A": 0.31, "guest_to_neighbours_A": {"N": [2.08], "Ir": [2.73, 2.78, 2.8, 2.82, 2.83, 2.84, 3.06, 3.1, 3.19]}, "guest_Voronoi_volume_A3": 16.4, "largest_move_of_the_host_A": 0.21, "guest_Bader_charge_e": 1.99, "segregation_energy_eV": -1.58}}, {"form": "in place of Ir, 0.2 Å from the plane", "such_places_per_nm2": 0.62, "r²SCAN": {"site_without_the_guest": {"neighbours": "9 Ir at a mean 2.69 Å, 4 N at a mean 3.37 Å and 5 Si at a mean 3.89 Å", "Voronoi_volume_A3": 16.2}, "guest_off_that_site_A": 0.87, "guest_to_neighbours_A": {"N": [2.32, 2.54, 2.85], "Ir": [2.69, 2.76, 2.78, 2.86, 2.93, 2.95, 3.32], "Si": [3.05, 3.11, 3.12, 3.61, 3.64]}, "guest_Voronoi_volume_A3": 16.0, "largest_move_of_the_host_A": 0.29, "guest_Bader_charge_e": 1.98, "segregation_energy_eV": -1.55}}, {"form": "in place of Ir, 0.2 Å from the plane (the roomiest site)", "such_places_per_nm2": 0.62, "r²SCAN": {"site_without_the_guest": {"neighbours": "9 Ir at a mean 2.67 Å, 3 N at a mean 3.32 Å and 2 Si at a mean 3.48 Å", "Voronoi_volume_A3": 16.7}, "guest_off_that_site_A": 0.94, "guest_to_neighbours_A": {"N": [2.32, 2.54], "Ir": [2.69, 2.73, 2.74, 2.77, 2.96, 3.03, 3.34], "Si": [3.0, 3.03, 3.58]}, "guest_Voronoi_volume_A3": 17.3, "largest_move_of_the_host_A": 0.33, "guest_Bader_charge_e": 1.98, "segregation_energy_eV": -1.51}}], "lowest_form": {"segregation_energy_eV": {"r²SCAN": -2.01, "PBEsol": -1.97, "RPBE": -1.5}, "agreement": "The methods agree on the sign. In r²SCAN, PBEsol and RPBE the interface binds the guest. They span 0.51 eV, or 25% of the largest."}, "cohesion": {"method": "The cell is parted between its two materials by 13 Å of vacuum, with a dipole correction, and relaxed. The change in the work of separation is the guest's energy on the faces less that in its lowest form at the interface (Rice and Wang's measure), so a positive one strengthens it and a negative one embrittles it. This is ideal brittle parting, with no plasticity, and it matters only as far as the guest gathers there. r²SCAN relaxed 5 of the potential's forms on the faces. The two materials stay joined at the cell's second interface.", "lab_check": "This sort missed its lab check, of the sign of a guest's effect on adhesion. With the guest in the lowest form that counted on either face, r²SCAN (in some cases r²SCAN+rVV10) had the right sign in 12 of 13 cases where it lowers a measured adhesion, and in 6 of 11 where it raises one (3 of 11 before we found values on oxides' faces unsound, and stopped counting them). With the guest kept on the wire's face those were 9 of 13 and 9 of 11. Most of the measurements are loose, and a bare face can be far more reactive than a real one.", "doubts": ["Some of these results are doubtful; see the notes after them."], "with_the_guest_on_the_face_of_the_wire": {"form": "in place of Ir, 0.3 Å beyond the outermost plane of the face of Ir", "r²SCAN": {"site_without_the_guest": {"neighbours": "9 Ir at a mean 2.70 Å"}, "guest_off_that_site_A": 0.32, "guest_to_neighbours_A": {"Ir": [2.8, 2.8, 2.8, 2.8, 2.81, 2.81, 2.88, 2.89, 2.89]}, "largest_move_of_the_host_A": 0.08, "guest_Bader_charge_e": 1.82, "change_in_work_function_eV": -0.16, "segregation_energy_eV": -0.78}, "change_in_work_of_separation_eV_per_guest": {"r²SCAN": 1.24, "PBEsol": 1.2, "RPBE": 0.91}, "at_this_coverage": {"r²SCAN": {"J_m2": 0.12, "percent_of_the_clean_work": 5.3}}, "agreement": "The methods agree on the sign. In r²SCAN, PBEsol and RPBE it raises the work of separation of the interface. They span 0.33 eV, or 27% of the largest."}, "with_the_guest_on_the_face_of_the_other_material": {"form": "added, 0.2 Å beyond the outermost plane of the face of Si3N4", "r²SCAN": {"guest_to_neighbours_A": {"N": [2.13, 2.14, 2.25], "Si": [2.63, 2.89, 3.02, 3.13]}, "largest_move_of_the_host_A": 1.32, "guest_Bader_charge_e": 2.19, "change_in_work_function_eV": -0.36, "segregation_energy_eV": 0.08}, "change_in_work_of_separation_eV_per_guest": {"r²SCAN": 2.09, "PBEsol": 1.73, "RPBE": 1.64}, "at_this_coverage": {"r²SCAN": {"J_m2": 0.21, "percent_of_the_clean_work": 8.9}}, "agreement": "The methods agree on the sign. In r²SCAN, PBEsol and RPBE it raises the work of this parting, which isn't the easiest. They span 0.45 eV, or 22% of the largest."}, "notes_on_the_results": {"doubts": ["So its faces are metastable, and the value of a guest that disturbs them is unsure by up to about 0.8 eV.", "The bare Si3N4 is rough and soft. "]}}, "structure": {"about": "The lowest form at the interface, relaxed in r²SCAN, in Å, from the guest outwards. The interface is normal to z.", "cell": [[13.593, 0.0, 0.0], [-6.797, 11.772, 0.0], [-0.662, -0.207, 22.904]], "atoms": "Zr 0.00 0.00 0.00; N 1.61 1.40 -0.44; N 0.11 -2.28 -0.10; N -2.17 0.95 -0.15; Ir -0.25 0.13 -2.49; N -0.30 2.36 1.10; N 2.15 -1.08 1.17; N -2.03 -1.42 1.20; Si 1.53 2.35 1.02; Si -1.67 -2.46 -0.21; Si -1.49 2.61 -0.25; Si 1.16 -2.61 1.21; Si -2.90 0.16 1.18; Ir 2.39 0.11 -2.04; Ir 1.02 -2.30 -2.11; Si 3.26 -0.99 -0.20; N 1.96 1.41 2.50; Ir 1.22 2.44 -2.30; Ir -2.88 0.28 -2.16; N -2.30 1.00 2.61; Ir -1.63 -2.12 -2.45; N 0.18 -2.50 2.65; Si 2.72 -0.19 2.59; Si -1.28 2.45 2.59; Ir -1.46 2.50 -2.51; Si -1.59 -2.34 2.65; N 2.25 3.93 0.99; N -0.25 2.42 3.99; N 2.20 -3.99 1.07; N 2.22 -1.05 4.03; N -4.62 0.01 1.09; N -2.42 -4.10 -0.18; N -2.06 -1.47 4.07; N 4.80 -0.06 -0.22; Ir -0.22 -1.44 -4.59; Ir 1.14 0.94 -4.59; Si 1.52 2.27 3.98; N -2.52 4.12 -0.19; Si 1.20 -2.51 4.06; N 4.26 -2.48 -0.02; Si -2.81 0.15 4.05; Ir -1.60 0.93 -4.62; Ir 3.86 -2.36 -2.22; N -0.02 5.14 -0.16; Ir 3.92 2.46 -2.26; N -4.53 -2.46 -0.15; N 4.49 -0.05 2.55; Ir -0.20 -4.63 -2.28; Ir 2.46 -1.41 -4.34; N -2.29 3.91 2.53; N -2.32 -3.95 2.59; Ir -4.34 -2.13 -2.21; Ir -0.04 4.84 -2.24; N 4.62 2.44 1.20; N -0.24 -5.24 1.25; Si 5.15 1.68 -0.27; N -4.55 2.78 1.21; Ir -4.28 2.52 -2.33; Si -1.17 -5.36 -0.22; Si 3.92 -3.71 1.19; Si 1.13 5.30 1.08; Ir -2.99 -1.39 -4.51; Si -5.21 -1.64 1.16; Si -4.24 3.66 -0.25; Ir -0.14 3.33 -4.54; Ir 5.14 0.08 -2.37; Ir 2.48 -4.57 -2.37; Ir -2.88 -4.51 -2.30; Si 4.03 4.10 1.09; Si 1.45 -5.61 1.11; N 0.19 5.32 2.58; N 4.47 -2.88 2.64; Ir 2.55 4.82 -2.37; Si -5.66 1.45 1.10; N 2.01 1.39 5.43; Si -4.27 -4.15 -0.27; Si -1.62 5.74 -0.29; N -4.75 -2.51 2.62; Ir 1.13 -3.76 -4.51; Ir 3.84 0.92 -4.51; N 2.24 3.88 3.98; N -2.27 1.00 5.46; Si 5.80 -1.58 -0.24; Ir -2.85 4.78 -2.31; Si 5.20 1.58 2.60; N 0.21 -2.50 5.48; N 2.24 -3.95 4.03; Si -4.07 3.71 2.59; N -4.57 -0.03 4.03; Si -1.24 2.45 5.44; Ir -1.57 -3.77 -4.55; Ir -5.65 0.15 -2.34; Si -1.27 -5.38 2.63; Ir 2.52 3.27 -4.52; Si 2.75 -0.22 5.48; Si -1.56 -2.35 5.51; Ir -4.29 0.91 -4.50; Si -1.57 5.54 2.57; Si 5.55 -1.49 2.63; Ir -2.94 3.27 -4.57; Si -4.09 -4.14 2.59; N 4.73 2.44 4.04; N -4.57 2.85 4.02; N -0.26 -5.40 4.05; Si 1.20 5.32 4.00; Si 4.00 -3.77 4.06; Si -5.28 -1.66 4.04; Ir 1.16 -0.64 -6.73; N -6.71 1.66 -0.25; N 6.63 -1.58 1.26; Ir -1.57 -0.65 -6.75; Ir -0.22 1.72 -6.76; Si 4.01 4.07 4.01; Ir 3.84 -3.78 -4.51; Ir 5.20 -1.45 -4.51; Si 1.51 -5.58 4.01; Si -5.62 1.40 4.01; N -2.28 3.88 5.42; N 4.52 -0.04 5.49; N 4.72 -5.25 1.19; N -2.28 -3.97 5.51; N -5.14 5.10 -0.20; N -6.63 1.41 2.58; Ir -4.29 -3.77 -4.49; N -0.22 2.43 6.86; Ir 1.16 5.64 -4.50; Ir 6.58 -2.23 -2.29; Ir -5.64 -1.42 -4.48; N 2.26 -1.10 6.91; Ir 5.25 -4.63 -2.28; N -2.04 -1.49 6.95; Ir -0.21 -3.01 -6.75; Ir -1.57 5.64 -4.51; Si 1.54 2.24 6.88; Ir 2.51 1.74 -6.75; Si -2.78 0.13 6.89; Si 1.22 -2.52 6.91; Ir -2.96 1.72 -6.77; N -4.81 5.32 2.57; N 0.22 5.33 5.44; Ir -6.93 2.46 -2.22; N 4.53 -2.92 5.50; N -4.79 -2.54 5.47; Si -4.05 3.70 5.45; Ir 3.83 -0.64 -6.69; Si 5.23 1.58 5.49; Ir 2.49 -2.98 -6.73; Ir -5.60 4.91 -2.23; Si -1.24 -5.41 5.50; N 6.55 -1.49 4.06; Si -1.56 5.51 5.45; Ir -2.95 -2.98 -6.72; Ir -5.65 3.30 -4.47; Si 5.56 -1.47 5.51; Si -4.05 -4.15 5.49; Ir 1.15 4.09 -6.77; Ir -1.58 4.08 -6.69; Ir -4.32 -0.65 -6.76; N 4.75 -5.38 4.03; N 2.27 3.87 6.91; N -4.55 -0.04 6.94; N 2.27 -3.96 6.94; Ir -4.28 5.62 -4.47; Ir -7.02 0.93 -4.48; N -2.23 1.01 8.26; N 1.98 1.30 8.32; Ir 1.12 -5.36 -6.70; Ir 5.22 1.72 -6.70; N -6.59 1.42 5.47; N 0.18 -2.62 8.31; N -4.54 2.84 6.88; Si -1.25 2.45 8.28; N 4.74 2.44 6.92; Ir -1.59 -5.36 -6.73; Ir 3.87 4.07 -6.73; Si 1.23 5.32 6.87; N -0.24 -5.42 6.93; Ir 6.58 -3.79 -4.51; Si -5.26 -1.67 6.91; Si 2.76 -0.29 8.41; Si 4.05 -3.78 6.93; Si -1.57 -2.37 8.41; Ir -0.22 0.14 -8.93; Ir -5.66 1.71 -6.73; Si 4.03 4.07 6.89; Ir -4.32 4.08 -6.73; N -4.79 5.32 5.44; Si 1.53 -5.58 6.89; Si -5.59 1.41 6.91; Ir 5.19 -3.01 -6.72; Ir 2.47 0.16 -8.93; Ir -1.58 -2.21 -8.92; Ir -2.94 0.12 -8.90; Ir 1.14 2.54 -8.96; Ir 6.56 -0.65 -6.69; N -2.25 3.87 8.26; Ir 1.10 -2.22 -9.07; Ir 3.85 -5.35 -6.72; Ir -1.59 2.56 -8.96; Ir 7.99 -4.56 -2.28; N 4.54 -0.05 8.49; N 6.57 -1.47 6.93; N -2.26 -3.97 8.52; N 0.20 5.33 8.26; N -4.65 -2.54 8.31; Si -3.98 3.72 8.30; Ir -8.42 4.79 -2.23; Ir 3.80 -2.20 -8.92; N 4.76 -5.40 6.89; N 2.18 -1.31 9.65; Ir -8.34 3.27 -4.44; N 4.66 -2.95 8.36; Ir -0.23 -4.57 -8.92; N -0.31 2.50 9.70; Si 5.21 1.61 8.42; Si 1.36 2.14 9.71; Ir -7.02 5.62 -4.46; Si -1.53 5.44 8.30; Si -1.22 -5.38 8.41; Ir 3.87 2.54 -8.94; N -8.79 4.92 -0.18; Si -2.71 0.24 9.73; N -2.10 -1.42 9.80; Si 1.24 -2.73 9.68; Ir -0.27 4.84 -8.95; Si -4.00 -4.17 8.41; Ir -4.30 2.49 -8.96; Si 5.64 -1.46 8.43; Ir -4.29 -2.22 -9.05; Ir 2.46 -4.57 -8.87; Ir 5.20 0.15 -8.88; N 8.91 -5.01 1.18; Ir -2.94 -4.55 -8.89; Ir 2.51 4.90 -8.89; Ir -7.03 4.06 -6.68; Ir -5.66 0.12 -8.94; Ir -2.91 4.84 -8.96; N 2.10 3.79 9.67; N -9.08 4.94 2.58; N -4.52 0.16 9.67; N -6.61 1.51 8.35; N 2.45 -4.08 9.68; Ir 7.92 -2.97 -6.71; Ir 6.58 -5.34 -6.72; N -4.75 5.28 8.27; N 4.62 2.62 9.66; N -4.40 2.87 9.71; Si -5.09 -1.56 9.69; N 9.02 -5.00 4.04; Si 1.11 5.31 9.73; Ir -1.57 0.99 -11.02; N -0.13 -5.39 9.80; Si 3.87 4.15 9.68; Ir 1.15 0.97 -11.13; Ir 6.56 -2.23 -8.92; Ir 5.18 -4.57 -8.95; Si 4.25 -3.90 9.75; Ir -0.30 -1.34 -11.25; Si -5.58 1.63 9.73; Si 1.62 -5.69 9.74; Ir 2.51 -1.30 -11.18; Ir -7.01 2.52 -8.90; Ir -5.69 4.86 -8.90; N -9.06 4.92 5.45; Ir -0.23 3.29 -11.27; Ir 3.86 0.95 -11.06; Ir -2.95 -1.57 -11.32; Ir -1.60 -3.77 -11.07; Ir 2.57 3.38 -11.13; N 6.81 -1.45 9.67; Ir -4.29 0.82 -11.12; Ir 0.98 -3.71 -11.33; Ir -9.70 5.65 -4.49; Ir -2.98 3.29 -11.26; N 4.74 -5.55 9.71; Ir 5.17 -1.39 -11.04; Ir 3.71 -3.74 -11.11; Ir 1.06 5.65 -11.02; N 9.05 -5.00 6.93; Ir 9.30 -5.33 -6.70; Ir -1.60 5.66 -11.27; Ir 5.28 3.21 -11.17; Ir 7.93 -4.54 -8.91; Ir 6.54 0.91 -11.04; Ir -5.68 3.25 -11.12; Ir -4.31 5.60 -11.01; Ir -8.38 4.89 -9.06; N -9.10 5.01 8.30; Ir 6.51 -3.75 -11.12; Ir 7.80 -1.45 -11.17; N 9.04 -5.10 9.80; Ir -6.95 5.66 -11.26; Ir 9.24 -3.85 -11.23; Ir -9.63 5.73 -11.31"}, "run_times": ["relaxations with the learned potential PET-MAD, which propose the guest's sites, 3 runs (108 to 293 atoms): 215 to 499 s each on 16 vCPUs (AMD EPYC, Intel Xeon).", "r²SCAN relaxation, 4 runs (108 to 109 atoms): 135 to 874 s each on 8 vCPUs (AMD EPYC, AMD EPYC 9755, Intel Xeon).", "r²SCAN single point, with a search for lower electronic states, in the DFT code, 2 runs (108 atoms): 302 to 362 s each on 16 vCPUs (AMD EPYC, Intel Xeon).", "PBEsol stresses of the perfect crystal, for its lattice, in the DFT code (1 atoms): 5 s on 16 vCPUs (AMD EPYC).", "PBEsol single point, with a search for lower electronic states, in the DFT code (108 atoms): 125 s on 16 vCPUs (AMD EPYC).", "PBEsol single point, with a search for lower electronic states, in the DFT code, 3 runs (108 to 293 atoms): 21 to 77 s each on one H200.", "RPBE stresses of the perfect crystal, for its lattice, in the DFT code (1 atoms): 5 s on 16 vCPUs (AMD EPYC).", "RPBE single point, with a search for lower electronic states, in the DFT code (108 atoms): 185 s on 16 vCPUs (Intel Xeon 6975P-C).", "RPBE single point, with a search for lower electronic states, in the DFT code, 3 runs (108 to 293 atoms): 22 to 73 s each on one H200.", "r²SCAN relaxation, 2 runs (293 atoms): 17 to 26 s each on one H200.", "r²SCAN relaxation, 7 runs (293 to 294 atoms): 288 to 1,138 s each on 16 vCPUs (AMD EPYC, Intel Xeon, Intel Xeon 6975P-C, Intel Xeon Platinum 8375C).", "r²SCAN relaxation, 7 runs (293 to 294 atoms): 22 to 48 s each on one H100.", "r²SCAN single point, with a search for lower electronic states, in the DFT code, 2 runs (293 atoms): 103 to 166 s each on one H200.", "r²SCAN single point, with a search for lower electronic states, in the DFT code, 9 runs (293 to 294 atoms): 100 to 381 s each on one H100.", "PBEsol single point, with a search for lower electronic states, in the DFT code, 4 runs (293 to 294 atoms): 47 to 81 s each on one H100.", "RPBE single point, with a search for lower electronic states, in the DFT code, 4 runs (293 to 294 atoms): 59 to 81 s each on one H100.", "r²SCAN relaxation, 7 runs (292 to 294 atoms): 326 to 1,212 s each on 32 vCPUs (AMD EPYC, Intel Xeon 6975P-C, Intel Xeon Platinum 8259CL)."]}